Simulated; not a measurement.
{"formula": "Hf2ZrFe4Si4", "space_group": "Immm", "property": "relaxed structure and formation energy", "method": {"name": "r²SCAN", "program": "dft", "known_error": "On magnetic metals in our tests, it missed measured formation enthalpies by 0.08 eV per atom and volumes by 2% on average. Its competing phases and elements may have used any of our builds. Put on one zero, their energies agreed within 0.13 meV per atom in nine of ten, but about one magnetic run in fifty ended in another state."}, "notes": ["A learned potential took the relaxation's first steps, and DFT finished it. No distortion of lower symmetry was looked for, except any that an order of spins or orbitals brings, so the crystal may be unstable against one.", "The values with spin–orbit coupling rest on a further run, with no atom moved and the spins started along c. All the others leave it out.", "The hull is built from a list of measured and predicted phases of these elements, in the same method. Most of those were relaxed by a learned potential and then loosely by DFT, which in a few left the potential's cell as it was.", "In our tests the cohesive energies of 22 transition metals missed by 0.4 eV per atom on average, and a compound carries its elements' errors in proportion.", "The states at the Fermi level are averaged over about 0.1 eV.", "A label such as Si1 counts that element's sites, in the structure's order.", "Our list of phases has no other structure of this formula, so none was compared.", "r²SCAN puts the magnetic metals Cr, Fe and Co too low in energy beside many of their compounds, so one that has been made can seem unstable, most of all where that element is among its competing phases. In our tests, the formation energies of CoSb, Co₂P, Zr₂Co, HfCo₂, FeGe, FeSi and Cr₃Si lay about 0.1 to 0.2 eV per atom above measured ones, but those of Pt's alloys with Cr or Fe (CrPt₃, FePt, FePt₃ and Fe₃Pt) lay about as far below.", "r²SCAN can give a metal moments that are too large, or that the real one lacks, and can choose the wrong order."], "caution": "Some of these results are doubtful; see the notes after them.", "values": {"formation_energy_eV_per_atom": -0.602, "energy_above_hull_meV_per_atom": 27, "cohesive_energy_eV_per_atom": 5.67, "band_gap_eV": 0.0, "states_at_fermi_level_per_eV_per_atom": 0.44, "unenhanced_sommerfeld_coefficient_mJ_per_K2_per_mol_of_atoms": 1.03, "density_g_per_cm3": 8.13, "volume_Å3_per_atom": 14.55, "magnetic_order": "antiferromagnetic", "kind_of_order_is_decided_in_this_method": false, "net_moment_μB_per_formula_unit": 0.0, "formation_energy_with_spin_orbit_eV_per_atom": -0.604, "band_gap_with_spin_orbit_eV": 0.0, "states_at_fermi_level_with_spin_orbit_per_eV_per_atom": 0.44, "dimensions_of_bonding": 3, "is_polar": false, "nearest_neighbours_Å": {"Fe–Si": 2.35, "Hf–Si": 2.74, "Zr–Si": 2.78}, "neighbours": {"Hf": "6 Si at 2.74 Å, 6 Fe (4 at 2.80 and 2 at 2.94 Å) and 1 Hf at 3.19 Å", "Zr": "6 Si (4 at 2.78 and 2 at 2.84 Å), 8 Fe at 3.22 Å and 2 Zr at 3.65 Å", "Fe": "4 Si (2 at 2.35, 1 at 2.38 and 1 at 2.44 Å), 3 Fe at 2.74 Å, 3 Hf (2 at 2.80 and 1 at 2.94 Å) and 2 Zr at 3.22 Å", "Si1": "2 Fe at 2.38 Å, 1 Si at 2.57 Å, 4 Hf at 2.74 Å and 2 Zr at 2.78 Å", "Si2": "6 Fe (4 at 2.35 and 2 at 2.44 Å), 2 Hf at 2.74 Å and 1 Zr at 2.84 Å"}, "shortest_distances_of_other_pairs_Å": {"Hf–Zr": 3.74}, "lowest_mixture_of_other_formulas": [{"formula": "HfFeSi", "space_group": "Pnma", "share_of_atoms": 0.545, "formation_energy_eV_per_atom": -0.685, "structure_is_from": "our own calculations"}, {"formula": "ZrFe2Si2", "space_group": "I4/mmm", "share_of_atoms": 0.455, "formation_energy_eV_per_atom": -0.563, "structure_is_from": "the Materials Project"}], "energy_above_that_mixture_meV_per_atom": 27}, "structure": {"cell": {"a": 3.654, "b": 6.771, "c": 12.94}, "sites": [["Hf", "4i", 0, 0, 0.3767], ["Zr", "2b", 0, 0.5, 0.5], ["Fe", "8l", 0, 0.202, 0.1753], ["Si", "4g", 0, 0.3103, 0], ["Si", "4j", 0.5, 0, 0.2192]], "relaxed_in": "r²SCAN", "before_relaxation": {"source": "a calculated one from the Open Quantum Materials Database", "space_group": "Immm", "cell": {"a": 3.801, "b": 6.44, "c": 12.653}, "sites": [["Hf", "4i", 0, 0, 0.3732], ["Zr", "2b", 0, 0.5, 0.5], ["Fe", "8l", 0, 0.1929, 0.1755], ["Si", "4g", 0, 0.3077, 0], ["Si", "4j", 0.5, 0, 0.2186]]}}, "notes_on_the_results": {"notes": ["The formation energy is relative to hcp Hf, ω-Zr (lower in r²SCAN than its usual form), ferromagnetic bcc Fe and diamond Si.", "The magnetic order is undecided, since the lowest states are too close to rank with confidence.", "Against the structure on which the magnetic orders were first compared, the lowest one's relaxation strains the crystal by up to 2.6%."]}, "run_times": {"relaxation_and_ground_state": ["The learned potential PET-OMat, first guess at the structure, which DFT may not use (11 atoms): 10 s on 4 vCPUs (AMD EPYC).", "r²SCAN single point, 8 runs (11 atoms): from 12 s (72 k-points, spin-polarised) to 44 s (288 k-points, spin-polarised, light settings) on 4 vCPUs, summing to 3.9 min.", "r²SCAN single point, 19 runs (spin-polarised): from 8 s (11 atoms, 324 k-points, light settings) to 36 s (44 atoms, 72 k-points, light settings) on 16 vCPUs (AMD EPYC), summing to 6.9 min.", "r²SCAN relaxation, 3 runs (spin-polarised): from 22 s (11 atoms, 240 k-points, 9 steps) to 40 s (22 atoms, 112 k-points, 6 steps) on 16 vCPUs (AMD EPYC), summing to 87 s.", "r²SCAN single point with band energies (11 atoms, 648 k-points, bands at 372 k-points, spin-polarised): 45 s on 16 vCPUs (AMD EPYC).", "r²SCAN single point with density of states (11 atoms, 135 k-points, 1,080-point k-mesh for the density of states, spin-polarised): 14 s on 16 vCPUs (AMD EPYC).", "r²SCAN+SOC single point with density of states (11 atoms, 135 k-points, 1,080-point k-mesh for the density of states): 41 s on 16 vCPUs (AMD EPYC).", "Together these used 2.9 vCPU-hours."]}}